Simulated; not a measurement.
{"material": "amorphous SiO₂/largely crystalline HfO₂ with an oxide layer of 50% Ga and 50% Ta", "family": "dipole layers between amorphous silica and largely crystalline hafnia", "design": {"dopant": "Ta", "codopant": "Ga", "share": 50}, "added_cations_1e14_per_cm2": {"Ga": 3.63, "Ta": 3.63}, "method": "Learned potentials made this structure. NEP89 quenched the two films, and PET-MAD relaxed them, and then, with every mass set to 25 u, melted the middle of the stack at 5000 K, held it at 3200 K for 4.5 ps, cooled it to 1400 K in 9 ps and then to 100 K, and relaxed it. r²SCAN at 500 eV (PAW, Γ point, dipole correction) then relaxed it for up to 12 steps, towards 0.12 eV/Å. Atoms tagged 0 stayed where the potentials put them, and those tagged 2 moved as one body. The undoped stacks' and crystalline oxides' values were calculated beforehand in the DFT code, with the same PAW files. A threshold shift is the vacuum step of a blank, which is the same stack with a layer of HfO₂, less this stack's.", "check_against_measurements": "This method missed its check: for six elements, differences between mean shifts were 0.32 V off, where 0.25 was allowed and predicting no change gives 0.44. That supports a large change's direction, and not its size. The other quantities are unchecked. No measured shift was compared for Ga.", "limits": "There is no silicon channel, gate metal or fixed charge, and the layer was put at the interface by hand. The potentials have no explicit long-range electrostatics. PET-MAD's energies favour large dipoles more than r²SCAN's do, so it probably exaggerates differences between layers. The slab's free faces can set its gap. The melt's height is fixed by an assumed volume for each oxide, which the added thickness mostly repeats.", "note": "This is one small glass. Its step scatters from glass to glass by 0.6 to 1.2 V, depending on the layer, so only the mean of many is a prediction. A state's shares are as the DFT code divides it among the atoms, and another division would give other shares.", "zero_of_the_shifts": "The blank only adds HfO₂ to HfO₂, which should shift nothing, yet its vacuum step lies 0.26 ± 0.05 V from that of the stack with no layer, for an unknown cause. So the zero of these shifts is unsure by about that much, and those from the blank were mostly more negative than the measured ones.", "threshold_shift_of_all_cells_V": {"mean": 0.022, "standard_error": 0.058, "cells": 127, "mean_from_the_stack_with_no_layer": 0.29}, "r2SCAN": {"vacuum_step_hafnia_less_silica_eV": -1.485, "slab_gap_eV": 3.991, "highest_filled_state_shares": {"Si": 0.0, "O": 0.96, "Hf": 0.02, "Ta": 0.01, "Ga": 0.01}, "lowest_empty_state_shares": {"Si": 0.0, "O": 0.36, "Hf": 0.07, "Ta": 0.53, "Ga": 0.05}, "threshold_shift_V": 0.066, "largest_force_left_eV_per_angstrom": 0.118, "dopants": {"Ga": {"effective_coordination_number": 4.02, "oxygen_bond_angstrom": 1.861, "share_of_its_oxygens_on_Si": 0.36, "share_of_its_oxygens_on_Hf": 0.36}, "Ta": {"effective_coordination_number": 5.12, "oxygen_bond_angstrom": 1.953, "share_of_its_oxygens_on_Si": 0.24, "share_of_its_oxygens_on_Hf": 0.52}}, "Si_O_Si_bridges": 43, "oxygens_on_one_Si": 10, "O_O_bonds": 0}, "structure_from_the_learned_potentials": {"cell_angstrom": [10.5, 10.5, 29.0], "elements": "Si O O Si Si Si Si O O Si Si O Si O O O O O O Si O O Si O O O O Si O Si O Si O O O O O O Si O O O Si O Si O Si Si O Si O Si Si O O Si O O O O O O O Si O Si O O O O O O O O O Hf Hf Hf O O O Hf O Hf O Hf O Hf Hf Hf O O O Hf O O Hf Hf O O Hf Hf O O O Hf O O Hf O O Hf O O O O O Hf Hf O O Hf O O Hf O O Hf Hf O O O O O O O O O O O Hf O O O O Ta O O O O Ta O Ga O O O Ta O O O Ga Ta Ga O O Ga O O", "tags": "000110000011010101110110011001011111011101001111100011011110010010101010121212222212222122112112112121211122111211212122112212222111211211211122111111111111111111111111", "positions_angstrom": [[0.76, 0.581, 5.808], [4.452, 4.374, 7.974], [8.65, 3.185, 6.697], [4.207, 3.991, 11.828], [8.894, 5.602, 9.788], [4.683, 7.5, 6.507], [5.706, 1.906, 5.9], [0.191, 9.733, 6.514], [2.17, 0.05, 5.155], [8.631, 1.666, 6.108], [5.141, 7.547, 11.858], [4.171, 7.249, 10.545], [9.533, 9.768, 7.657], [2.124, 6.689, 14.264], [4.379, 6.017, 5.894], [10.147, 6.589, 10.013], [1.183, 1.844, 6.733], [3.194, 0.129, 12.024], [7.271, 4.503, 13.47], [9.615, 10.062, 10.687], [5.341, 3.475, 5.636], [5.772, 10.102, 9.119], [6.954, 5.008, 11.987], [3.704, 10.429, 7.41], [3.813, 7.754, 7.863], [5.803, 0.902, 11.39], [0.961, 4.633, 12.964], [9.352, 4.511, 7.3], [2.787, 3.875, 5.997], [2.054, 5.788, 12.918], [4.206, 8.718, 5.517], [7.34, 5.216, 14.908], [10.149, 10.055, 9.147], [5.271, 6.874, 18.411], [9.659, 2.644, 14.137], [8.013, 10.068, 10.564], [7.197, 1.58, 5.357], [5.901, 8.897, 11.492], [3.148, 4.441, 8.962], [6.347, 6.482, 11.955], [8.646, 0.603, 7.35], [3.418, 4.127, 10.469], [1.56, 3.396, 6.944], [2.054, 3.38, 8.49], [3.146, 7.34, 9.278], [7.466, 1.37, 16.553], [0.713, 7.59, 10.674], [4.213, 1.199, 11.315], [1.826, 8.22, 9.652], [7.62, 7.162, 7.656], [9.89, 1.242, 5.114], [4.726, 0.668, 8.44], [6.422, 10.107, 10.622], [3.921, 2.472, 12.282], [8.622, 8.436, 7.653], [2.532, 0.472, 13.472], [7.624, 6.549, 9.197], [3.91, 1.318, 9.706], [5.768, 4.05, 11.461], [9.582, 4.357, 8.897], [0.354, 4.46, 6.665], [8.584, 10.314, 14.078], [4.675, 0.869, 5.18], [4.265, 4.461, 6.349], [9.967, 0.742, 11.771], [3.661, 10.243, 5.785], [2.498, 5.903, 8.919], [8.454, 5.859, 7.072], [10.325, 8.761, 11.363], [5.608, 1.663, 7.517], [8.299, 4.913, 11.111], [6.298, 7.531, 6.769], [10.033, 7.236, 18.232], [6.609, 1.563, 23.883], [4.653, 0.515, 17.828], [5.171, 1.562, 22.358], [6.374, 1.643, 18.349], [10.426, 5.057, 22.353], [6.283, 10.311, 22.071], [9.054, 5.056, 23.822], [3.757, 6.817, 21.878], [10.421, 1.562, 22.354], [2.018, 3.591, 18.602], [5.168, 8.563, 22.363], [3.755, 10.315, 21.875], [7.756, 10.31, 23.455], [9.015, 3.302, 21.87], [3.727, 7.026, 19.792], [7.759, 6.81, 23.456], [7.759, 3.307, 23.453], [9.979, 0.96, 15.918], [2.87, 8.609, 15.706], [3.798, 8.567, 23.835], [1.848, 4.979, 17.109], [7.661, 6.527, 17.75], [9.009, 6.812, 21.871], [3.706, 10.26, 19.756], [8.729, 10.169, 19.761], [1.357, 8.562, 23.882], [10.069, 5.0, 20.193], [2.506, 6.812, 23.46], [8.924, 3.297, 19.721], [6.292, 3.31, 22.062], [10.273, 1.732, 20.164], [1.235, 9.911, 13.728], [3.601, 3.085, 19.724], [1.042, 3.31, 22.062], [6.614, 5.058, 23.883], [0.843, 1.607, 18.268], [2.082, 0.916, 16.798], [6.99, 10.139, 18.438], [2.508, 3.31, 23.457], [4.58, 5.056, 20.112], [8.056, 8.714, 16.63], [1.035, 6.812, 22.069], [4.965, 8.668, 20.161], [1.033, 10.313, 22.069], [8.857, 6.653, 19.789], [2.504, 10.313, 23.459], [9.05, 8.562, 23.826], [7.669, 8.315, 19.698], [4.34, 7.101, 15.274], [3.799, 1.562, 23.832], [3.764, 3.308, 21.874], [6.16, 4.996, 18.558], [6.284, 6.813, 22.072], [1.362, 5.059, 23.883], [10.42, 8.562, 22.355], [5.175, 5.059, 22.359], [10.396, 8.376, 15.655], [2.117, 6.623, 18.663], [10.125, 8.513, 20.334], [9.005, 10.312, 21.869], [2.39, 8.614, 20.363], [7.442, 5.171, 20.057], [6.61, 8.561, 23.886], [4.965, 1.502, 20.197], [9.87, 2.928, 17.841], [1.357, 1.565, 23.884], [7.765, 1.488, 19.868], [1.065, 8.446, 18.86], [2.773, 9.36, 18.115], [3.803, 5.061, 23.828], [9.049, 1.557, 23.828], [5.264, 8.657, 16.514], [9.345, 6.999, 16.362], [7.412, 3.407, 18.331], [1.517, 1.746, 13.518], [3.47, 5.757, 16.422], [4.945, 3.302, 18.248], [6.596, 8.31, 17.911], [5.932, 5.861, 15.381], [1.395, 8.311, 14.67], [3.638, 0.426, 14.64], [10.36, 10.233, 18.464], [7.97, 4.184, 15.956], [3.496, 10.297, 16.489], [2.414, 1.337, 19.642], [1.616, 6.825, 11.767], [1.629, 3.51, 15.838], [0.918, 3.396, 14.234], [10.068, 0.837, 13.686], [8.448, 10.374, 15.956], [8.37, 6.485, 14.829], [4.474, 7.661, 13.319], [8.89, 2.631, 16.192], [0.145, 5.692, 16.301], [3.563, 5.099, 12.821]]}, "structure_after_r2SCAN": {"cell_angstrom": [10.5, 10.5, 29.0], "elements": "Si O O Si Si Si Si O O Si Si O Si O O O O O O Si O O Si O O O O Si O Si O Si O O O O O O Si O O O Si O Si O Si Si O Si O Si Si O O Si O O O O O O O Si O Si O O O O O O O O O Hf Hf Hf O O O Hf O Hf O Hf O Hf Hf Hf O O O Hf O O Hf Hf O O Hf Hf O O O Hf O O Hf O O Hf O O O O O Hf Hf O O Hf O O Hf O O Hf Hf O O O O O O O O O O O Hf O O O O Ta O O O O Ta O Ga O O O Ta O O O Ga Ta Ga O O Ga O O", "tags": "000110000011010101110110011001011111011101001111100011011110010010101010121212222212222122112112112121211122111211212122112212222111211211211122111111111111111111111111", "positions_angstrom": [[0.76, 0.581, 5.808], [4.452, 4.374, 7.974], [8.65, 3.185, 6.697], [4.308, 3.978, 11.772], [8.94, 5.629, 9.769], [4.683, 7.5, 6.507], [5.706, 1.906, 5.9], [0.191, 9.733, 6.514], [2.17, 0.05, 5.155], [8.631, 1.666, 6.108], [5.203, 7.53, 11.875], [4.257, 7.19, 10.549], [9.533, 9.768, 7.657], [2.208, 6.549, 14.254], [4.379, 6.017, 5.894], [10.213, 6.61, 9.904], [1.183, 1.844, 6.733], [3.342, 0.093, 12.03], [7.284, 4.386, 13.413], [9.658, 10.006, 10.666], [5.341, 3.475, 5.636], [5.781, 10.085, 9.101], [7.025, 5.015, 11.962], [3.704, 10.429, 7.41], [3.813, 7.754, 7.863], [5.917, 0.902, 11.355], [1.107, 4.472, 12.935], [9.352, 4.511, 7.3], [2.787, 3.875, 5.997], [2.131, 5.686, 12.886], [4.206, 8.718, 5.517], [7.409, 5.02, 14.888], [10.187, 10.037, 9.13], [5.396, 6.651, 18.415], [9.787, 2.506, 14.11], [8.057, 9.986, 10.531], [7.197, 1.58, 5.357], [5.916, 8.9, 11.489], [3.158, 4.423, 8.971], [6.442, 6.502, 12.021], [8.646, 0.603, 7.35], [3.43, 4.041, 10.463], [1.56, 3.396, 6.944], [2.054, 3.38, 8.49], [3.209, 7.323, 9.302], [7.595, 1.13, 16.57], [0.767, 7.551, 10.668], [4.324, 1.193, 11.326], [1.914, 8.219, 9.715], [7.62, 7.162, 7.656], [9.89, 1.242, 5.114], [4.726, 0.668, 8.44], [6.468, 10.077, 10.59], [4.093, 2.47, 12.301], [8.622, 8.436, 7.653], [2.658, 0.332, 13.483], [7.642, 6.554, 9.2], [3.962, 1.326, 9.727], [5.841, 4.126, 11.31], [9.582, 4.357, 8.897], [0.354, 4.46, 6.665], [8.757, 10.13, 14.052], [4.675, 0.869, 5.18], [4.265, 4.461, 6.349], [10.036, 0.683, 11.738], [3.661, 10.243, 5.785], [2.532, 5.894, 8.967], [8.454, 5.859, 7.072], [10.358, 8.706, 11.352], [5.608, 1.663, 7.517], [8.406, 4.985, 11.14], [6.298, 7.531, 6.769], [10.138, 7.042, 18.222], [6.723, 1.338, 23.884], [4.772, 0.317, 17.839], [5.284, 1.337, 22.358], [6.501, 1.414, 18.349], [10.54, 4.832, 22.354], [6.397, 10.086, 22.071], [9.167, 4.831, 23.822], [3.871, 6.592, 21.879], [10.535, 1.336, 22.355], [2.152, 3.372, 18.597], [5.282, 8.338, 22.364], [3.869, 10.09, 21.876], [7.87, 10.085, 23.456], [9.129, 3.076, 21.871], [3.846, 6.805, 19.787], [7.873, 6.584, 23.456], [7.873, 3.081, 23.454], [10.096, 0.812, 15.9], [2.952, 8.44, 15.71], [3.911, 8.342, 23.836], [1.956, 4.78, 17.112], [7.782, 6.316, 17.721], [9.123, 6.586, 21.871], [3.827, 10.045, 19.761], [8.852, 9.943, 19.756], [1.471, 8.337, 23.883], [10.19, 4.78, 20.192], [2.62, 6.586, 23.46], [9.036, 3.076, 19.724], [6.406, 3.085, 22.063], [10.394, 1.514, 20.169], [1.364, 9.765, 13.693], [3.734, 2.866, 19.721], [1.156, 3.084, 22.063], [6.728, 4.833, 23.884], [0.972, 1.418, 18.288], [2.199, 0.713, 16.822], [7.107, 9.913, 18.46], [2.622, 3.084, 23.457], [4.691, 4.83, 20.103], [8.157, 8.519, 16.612], [1.149, 6.586, 22.07], [5.083, 8.45, 20.161], [1.147, 10.087, 22.07], [8.98, 6.426, 19.787], [2.618, 10.088, 23.46], [9.163, 8.336, 23.826], [7.791, 8.078, 19.69], [4.421, 6.936, 15.257], [3.913, 1.337, 23.832], [3.878, 3.083, 21.875], [6.281, 4.771, 18.535], [6.398, 6.587, 22.072], [1.476, 4.834, 23.883], [10.534, 8.337, 22.356], [5.289, 4.834, 22.359], [10.502, 8.213, 15.651], [2.229, 6.406, 18.664], [10.247, 8.294, 20.33], [9.119, 10.087, 21.869], [2.506, 8.386, 20.364], [7.556, 4.957, 20.035], [6.723, 8.336, 23.886], [5.086, 1.28, 20.203], [9.995, 2.748, 17.849], [1.47, 1.34, 23.885], [7.892, 1.268, 19.869], [1.189, 8.235, 18.86], [2.9, 9.144, 18.123], [3.916, 4.835, 23.828], [9.163, 1.331, 23.829], [5.357, 8.448, 16.525], [9.465, 6.815, 16.354], [7.542, 3.183, 18.322], [1.65, 1.606, 13.524], [3.554, 5.581, 16.397], [5.073, 3.079, 18.244], [6.717, 8.093, 17.901], [6.025, 5.722, 15.351], [1.492, 8.173, 14.647], [3.754, 0.257, 14.658], [10.471, 10.028, 18.457], [7.978, 3.922, 15.904], [3.614, 10.104, 16.5], [2.538, 1.119, 19.641], [1.61, 6.73, 11.773], [1.748, 3.321, 15.836], [1.042, 3.258, 14.226], [10.194, 0.714, 13.646], [8.609, 10.168, 15.925], [8.497, 6.243, 14.841], [4.52, 7.63, 13.33], [8.987, 2.434, 16.226], [0.252, 5.492, 16.295], [3.678, 5.093, 12.765]]}, "run_times": ["melt and quench of 2 cells with the learned potential PET-MAD, 64 runs (168 atoms): 1,980 to 5,431 s each on 4 vCPUs (AMD EPYC, Intel Xeon).", "r²SCAN relaxation, 128 runs (168 atoms): 87 to 1,129 s each on 16 vCPUs (AMD EPYC, Intel Xeon).", "HSE06 single point, 4 runs (168 atoms): 411 to 964 s each on 16 vCPUs (AMD EPYC, Intel Xeon)."]}